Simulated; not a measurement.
{"formula": "TlCaUCl6", "space_group": "P-31c", "property": "magnetic ordering temperature, exchange couplings and magnons", "method": {"name": "r²SCAN+U (U = 1 eV on uranium) fit to collinear orders' energies, with a classical Monte Carlo", "program": "The DFT code and UppASD 6.0.2", "known_error": "Our tests had too few crystals with such spins to give its error."}, "notes": ["These values belong to the calculated collinear order, which may well not be the real one, and another order would have others.", "The couplings are from the energies of collinear orders, with the relaxed crystal held. 9 runs were made, in cells of up to 36 atoms. The k-meshes have 8 to 32 points.", "The Curie–Weiss temperature is much rougher than an ordering temperature, and can have the wrong sign where couplings compete.", "With the same couplings, quantum spins S would have mean-field and Curie–Weiss temperatures (S + 1)/S times as large as these classical ones.", "With a U the couplings and magnons may still be too strong. Classical spins order too low, which can hide that in the temperature.", "The remaining notes are on the crystal's structure and ground state.", "The ground state's moments on uranium are the spins alone, without the orbital moments that spin–orbit coupling brings. The real moments on uranium, and their order, may be quite different, or they may vanish.", "In our tests on UO₂, CeO₂ and CeF₃, the gap in r²SCAN+U was about 1 to 3 eV too narrow (against the measured gaps in Chen and Kaltsoyannis, J. Phys. Chem. C 126, 11426, 2022; Lukens et al., Chemical Science, 2023; and Itoh et al., Journal of Luminescence, 2009).", "With spin–orbit coupling a gap in r²SCAN+U is usually too narrow, so it needn't be nearer the real one than the gap without.", "r²SCAN+U can choose the wrong magnetic order, or give one to a crystal that really has none."], "caution": "Some of these results are doubtful; see the notes after them.", "structure": {"cell": {"a": 7.253, "c": 13.344}, "sites": [["Tl", "2b", 0, 0, 0], ["Ca", "2c", "1/3", "2/3", 0.25], ["U", "2d", "2/3", "1/3", 0.25], ["Cl", "12i", 0.0037, 0.3716, 0.1353]], "relaxed_in": "r²SCAN+U (U = 1 eV on uranium)", "starting_structure": "a calculated one from the Alexandria database"}, "values": {"curie_temperature_K": null}, "ground_state": {"method": "r²SCAN+U", "program": "dft", "energy_above_hull_meV_per_atom": 42, "magnetic_order": "ferromagnetic", "kind_of_order_is_decided_in_this_method": false}, "notes_on_the_results": {"notes": ["The fit is too poor for any of the figures below to be given as a value. Such a misfit comes from couplings of more than two spins, from orbitals that are filled differently in different orders, or from longer couplings than could be fitted.", "They are fitted to E = −Σ J e·e over pairs of unit vectors, so a positive J favours parallel spins. There are 2 couplings, out to 7.9 Å, which take in those of longer bonds. Of the couplings, 1 is too small to tell from none, and taken as none. The fit misses the energies by 0.02 meV per spin, where those energies span 0.13 meV per spin. The spins are U 3.0 μB, by the orders' net moments. Spin–orbit coupling is left out, and the functional describes the f moments of U badly, so what follows may be far from the truth.", "The chief couplings in meV, each with the first atom's number of such neighbours: U–U +0.02 (6 at 7.25 Å).", "All of one atom's couplings add up to: U +0.14 meV.", "In the model this order is stable against every small turn, so no spiral, canting or other order lies lower.", "In a classical Monte Carlo (UppASD) it orders at 0.28 K, against 0.56 K in mean field. In one direction its order has next to no stiffness, since its layers or chains are hardly coupled or since couplings cancel, and a lone layer or chain of such spins never quite orders. So the Monte Carlo's figure is only an estimate: the temperature at which the order spreads across the finite sample that was simulated, or across one of its layers. Whether and where the real crystal orders would depend on its anisotropy and on quantum fluctuations, which are left out. The Curie–Weiss temperature is +0.56 K for these classical spins.", "Magnons, by UppASD's linear spin-wave theory without anisotropy: their band is 0.15 meV wide, and some spins twist almost freely, at least in one direction, so no stiffness is given for the long waves.", "The remaining notes are on the crystal's structure and ground state.", "The magnetic order is undecided, since the lowest states are too close to rank with confidence. The spins lie 7.3 Å or more apart and hardly couple, so they would be paramagnetic at all but the lowest temperatures.", "The gap depends on the order: in r²SCAN+U and on the same k-points, another state, with opposed spins and no net moment, has a gap that is 0.05 eV wider."]}, "run_times": {"this_property": ["r²SCAN+U single point, 2 runs (18 atoms, 32 k-points, spin-polarised): 87 s to 2.0 min each on 4 vCPUs (Intel Xeon).", "r²SCAN+U single point, 7 runs (36 atoms, spin-polarised): from 20 s to 2.2 min (both of those: 8 k-points) on 16 vCPUs, summing to 7.2 min.", "UppASD, classical Heisenberg Monte Carlo temperature scan with the model's ground state and spin waves (2 spins and 6 couplings per cell, supercells of some thousands of spins): 31 s on 16 vCPUs (AMD EPYC).", "Together these used 2.3 vCPU-hours."]}}